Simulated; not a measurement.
{"formula": "Al2VS4", "space_group": "C2/m", "property": "altermagnetism and spin splitting", "method": {"name": "r²SCAN", "program": "dft", "known_error": "Its classing of a given order agreed with a second analysis for all 137 antiferromagnets in our tests, so it is as sure as the calculated order and structure."}, "notes": ["These values belong to the calculated collinear order, which may well not be the real one, and another order would have others.", "The remaining notes are on the crystal's structure and ground state.", "r²SCAN can choose the wrong magnetic order, or give one to a crystal that really has none."], "caution": "The crystal's structure or ground state is in some doubt; see the notes after the results.", "structure": {"cell": {"a": 12.781, "b": 3.494, "c": 6.019, "beta": 116.02}, "sites": [["Al", "4i", 0.2664, 0, 0.2846], ["V", "2a", 0, 0, 0], ["S", "4i", 0.1273, 0, 0.4543], ["S", "4i", 0.3604, 0, 0.0177]], "relaxed_in": "r²SCAN", "starting_structure": "a calculated one from the Alexandria database"}, "values": {"is_altermagnet": false, "largest_spin_moment_within_a_sphere_μB": 2.31}, "ground_state": {"method": "r²SCAN", "program": "dft", "energy_above_hull_meV_per_atom": 20, "magnetic_order": "antiferromagnetic"}, "notes_on_the_results": {"notes": ["In the calculated order, spins are opposed in all of the V–V pairs at 3.49 Å. The real crystal's pattern can be another.", "It isn't an altermagnet, since a translation takes one spin's atoms to the other's, which makes the two spins' bands the same at every k-point. None of the orders that were searched is one.", "The remaining notes are on the crystal's structure and ground state.", "Without a U, the gap in r²SCAN of a compound with moments on an open d shell can be several times too narrow."]}}